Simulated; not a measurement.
{"title": "Electromigration barriers: the Li adatom on Al3Li(111)", "crystal": {"formula": "Al3Li", "structure": "L12", "space group": "Pm-3m (221)", "r²SCAN conventional cell's edges in Å, and its angles": [4.001, 4.001, 4.001, 90.0, 90.0, 90.0]}, "face": "A bare cut whose top atoms have shifted to the lowest form that was found within its own cell, 0.01 J/m² under the relaxed ideal cut in r²SCAN. The learned potentials PET-MAD and PET-OMat proposed such forms, and DFT relaxed their lowest few. Such a form can have a whole layer shifted, or two atoms exchanged. There was no search for a wider reconstruction or for segregation. It has Al and Li outermost. The face was chosen before that search, among relaxed ideal cuts. Of the 5 densest lattice planes that were compared, this had the lowest r²SCAN surface energy, as the mean of a cut's two sides.", "method": "Plane-wave PAW DFT, in a periodic slab of 60 atoms, 9.6 Å thick, with its lowest layers held, about 15 Å of vacuum and a dipole correction, at the perfect crystal's lattice at 0 K, with no spin–orbit coupling or zero-point energy. The learned potential PET-MAD proposed the starting structures, and gives none of the values. Structures and vibrations are r²SCAN's, without spin, with 0.25 eV of Gaussian smearing and k-points about 0.21 Å⁻¹ apart. Energies are single points on an interpolated mesh that is twice as fine, extrapolated from 0.15 eV of smearing to none, each with a search for lower electronic and magnetic states at 0.32 Å⁻¹. PBEsol and RPBE take those structures, scaled to their own volumes of the crystal. The smooth cutoff's middle is 360 eV in r²SCAN and 360 eV in the others. The vibrations of form 2 were run separately, in 1 minute on an H100, and aren't among its listed runs.", "lab_check": "This method missed its lab check. The main method differed from 11 measured barriers of a metal's own adatom, on faces of Al, Cu, Ir, Rh and W, by 22% on average (9 too high), and gave no value for 1 more. Our limit for passing is 20%. Vacancies, formation energies and compounds' faces are unchecked.", "our_tests": "In r²SCAN, on pure metals, larger slabs moved 47 defects' easiest barriers on average by 5% of their mean size (0.29 eV at most, and 8 by over 10%), their formation energies by 10% (0.22 eV, and 22), and 39 activation energies by 4% (0.28 eV, and 7). Denser k-points moved barriers and activation energies by under 1% on average, and δD's prefactor by up to twofold. Compounds' faces weren't tested so. A search can miss a lower form or route. ", "about": "As this defect travels it carries 1 Li atom with it. A migration barrier is the highest saddle of the lowest route found on which the defect advances without end, over the lowest form that has the same atoms, which needn't lie on that route. How much it carries depends on its number too, so the activation energy adds its formation energy, with atoms taken from or given to the bulk. That is an effective energy at 300 °C, with the chemical potentials that the bulk's single defects set at the exact composition. δD is its number per area in equilibrium, with its vibrations' entropy, times its diffusion coefficient and an atom's volume, on a terrace with no steps or thermal expansion. Neither δD nor the activation energy is given where it forms for under 0.15 eV in this slab, since a face with so cheap a defect wouldn't stay in this form. Rates are from classical harmonic transition-state theory, with the forms in equilibrium with each other, and are poor for barriers under about 0.15 eV. All methods use r²SCAN's vibrations of all the free atoms, in which any mode under 0.8 THz counts as that, but for a saddle's unstable one. Diffusion is that of a walk on the listed hops. A hop with no prefactor of its own takes that of r²SCAN's limiting one, and a form with no vibrations of its own takes the entropy of r²SCAN's lowest. The walk's count of parallel paths can be threefold off. The temperatures stand for a working chip, an accelerated test and the hottest step in making its wiring, at zero pressure. The current's force isn't calculated here. Lengths are in Å, volumes in Å³, charges in e and moments in μB. Bader charges are rough, and are left out where the program found their basins unstable.", "search": {"about": "The potential tried the extra atom's hops, alone and in exchange with a neighbour. The defect could have at most two further misplaced atoms or empty sites, within about 5 Å, and no deeper than 1.6 Å. That width left out its displaced neighbours. It sought no saddle over 7 eV. r²SCAN screened the likely hops by single points, and refined the lowest routes by climbing-image elastic bands.", "on the potential": {"forms": 5, "elastic bands": 8}, "in r²SCAN": {"single points": 5, "relaxations": 2, "elastic bands": 2}}, "effective formation energy of its lowest form, eV": {"r²SCAN": 0.1}, "supercell": [[8.4873, -4.9002, 0.0], [8.4873, 4.9002, 0.0], [0.0, 0.0, 24.0]], "top layers of the clean face, in r²SCAN": {"Li": {"mean Bader charge": 0.86}, "Al": {"mean Bader charge": -0.29}}, "forms, with energies over each method's lowest": [{"form": 1, "energy, eV": {"r²SCAN": 0.0, "PBEsol": 0.0, "RPBE": 0.0}, "in r²SCAN": {"parts": [{"part": "Li adatom", "height over the top": 1.77, "straight beneath": "Al, 4.4 down", "neighbours": {"Al": "3 at 2.72"}, "Bader charge": 0.87}], "structure": {"elements, in order": "Li6Al18Li10Al27", "positions": [[2.8291, 1.6334, 6.5], [0.0, 0.0, 8.81], [8.4873, 1.6334, 6.5], [5.6582, 0.0, 8.81], [5.6582, -3.2668, 6.5], [11.3165, 0.0, 8.81], [7.0728, 4.0835, 6.5], [5.6582, 1.6334, 6.5], [12.731, -0.8167, 6.5], [4.2437, 2.4501, 8.81], [2.8291, 0.0, 8.81], [9.9019, -2.4501, 8.81], [4.2437, -0.8167, 6.5], [11.3165, 1.6334, 6.5], [1.4146, -0.8167, 6.5], [9.9019, 2.4501, 8.81], [8.4873, 0.0, 8.81], [7.0728, 2.4501, 8.81], [9.9019, -0.8167, 6.5], [8.4873, -3.2668, 6.5], [7.0728, -0.8167, 6.5], [7.0728, -2.4501, 8.81], [14.1456, 0.0, 8.81], [4.2437, -2.4501, 8.81], [14.1459, -1.6324, 11.1135], [2.8239, 1.6214, 13.4172], [14.144, -0.0053, 16.0455], [2.832, -1.6239, 11.0962], [8.4928, 1.6212, 13.4169], [2.8488, 0.0314, 16.0429], [8.4852, -1.6241, 11.0961], [14.1455, 1.6148, 13.405], [8.4668, 0.0328, 16.0401], [5.6545, 1.6255, 17.8481], [9.8943, -4.0793, 11.1108], [11.3178, -1.6136, 11.1374], [4.2496, 0.8203, 11.1202], [7.0551, 4.0737, 13.4364], [5.6584, 1.6511, 13.4395], [12.7483, -0.8261, 13.4353], [11.2954, 0.0365, 15.67], [12.6994, -2.4047, 15.7163], [9.8593, -2.4125, 15.7056], [7.0671, 0.8201, 11.1203], [8.4864, 3.2864, 11.1376], [9.9097, 0.8212, 11.111], [4.2251, -0.8344, 13.4259], [11.3212, 1.6488, 13.3921], [9.9236, 4.0698, 13.4116], [8.5077, -4.8645, 15.6695], [9.944, 2.4875, 15.7072], [7.1015, 2.4945, 15.7173], [12.7273, 0.8184, 11.1105], [5.6585, -1.6108, 11.1369], [7.0766, -4.0815, 11.1103], [9.8803, -0.8301, 13.4118], [8.4828, -3.2516, 13.3917], [7.0921, -0.8346, 13.4264], [5.6583, -0.0011, 15.6656], [7.0865, -2.4374, 15.7017], [4.2299, -2.4367, 15.7017]]}}}, {"form": 2, "energy, eV": {"r²SCAN": 0.09, "PBEsol": 0.08, "RPBE": 0.08}, "in r²SCAN": {"parts": [{"part": "Li adatom", "height over the top": 1.77, "straight beneath": "Al, 6.7 down", "neighbours": {"Al": "3 at 2.74"}}], "its vibrations' entropy over form 1's, in k": 0.6, "its share of these defects at 300 °C": 0.25}}], "hops, with energies likewise": [{"hop": 1, "from form": 1, "to form": 2, "moves": ["Li goes 3.18 Å"], "saddle, eV": {"r²SCAN": 0.3, "PBEsol": 0.28, "RPBE": 0.29}, "r²SCAN Vineyard prefactor from form 1, THz": 11.0}, {"hop": 2, "from form": 1, "to form": 2, "moves": ["Li goes 3.31 Å"], "saddle, eV": {"r²SCAN": 0.3, "PBEsol": 0.27, "RPBE": 0.29}, "r²SCAN Vineyard prefactor from form 1, THz": 9.9}], "directions": {"along [10-1]": {"the hops in one period of r²SCAN's route, each in some orientation and sense": [2, 2], "limiting hop": {"r²SCAN": 2, "PBEsol": 2, "RPBE": 2}, "migration barrier, eV": {"r²SCAN": 0.3, "PBEsol": 0.27, "RPBE": 0.29, "spread": "0.03 eV, or 11% of their mean size"}, "activation energy, with its formation, eV": {"RPBE": 0.48}, "rates": {"r²SCAN unstable mode, i THz": 2.2, "r²SCAN Vineyard prefactor from form 1, in the fixed cell, THz": 9.9, "log10 of the passages over one such saddle each way, per second, over the number of defects in the lowest form": {"100 °C": {"r²SCAN": 8.9, "PBEsol": 9.3, "RPBE": 9.1, "spread": 0.4}, "300 °C": {"r²SCAN": 10.3, "PBEsol": 10.6, "RPBE": 10.4, "spread": 0.3}, "400 °C": {"r²SCAN": 10.7, "PBEsol": 11.0, "RPBE": 10.8, "spread": 0.3}}}, "log10 of the defect's own diffusion coefficient at 300 °C, in cm²/s": {"r²SCAN": -4.6, "PBEsol": -4.3, "RPBE": -4.5}, "log10 of δD, in cm³/s": {"100 °C": {"RPBE": -16.4, "spread": 0.0}, "300 °C": {"RPBE": -14.1, "spread": 0.0}, "400 °C": {"RPBE": -13.5, "spread": 0.0}}, "limiting saddle, in r²SCAN": {"moving atoms": [{"element": "Li", "off the straight line": 1.43, "neighbours": {"Li": "1 at 2.65", "Al": "1 at 2.67, 1 at 3.14, 1 at 3.25"}, "Bader charge": 0.89}], "structure": {"elements, in order": "Li6Al18Li10Al27", "positions": [[2.8291, 1.6334, 6.5], [0.0, 0.0, 8.81], [8.4873, 1.6334, 6.5], [5.6582, 0.0, 8.81], [5.6582, -3.2668, 6.5], [11.3165, 0.0, 8.81], [7.0728, 4.0835, 6.5], [5.6582, 1.6334, 6.5], [12.731, -0.8167, 6.5], [4.2437, 2.4501, 8.81], [2.8291, 0.0, 8.81], [9.9019, -2.4501, 8.81], [4.2437, -0.8167, 6.5], [11.3165, 1.6334, 6.5], [1.4146, -0.8167, 6.5], [9.9019, 2.4501, 8.81], [8.4873, 0.0, 8.81], [7.0728, 2.4501, 8.81], [9.9019, -0.8167, 6.5], [8.4873, -3.2668, 6.5], [7.0728, -0.8167, 6.5], [7.0728, -2.4501, 8.81], [14.1456, 0.0, 8.81], [4.2437, -2.4501, 8.81], [14.1446, -1.6345, 11.1011], [2.811, 1.6122, 13.3976], [14.1664, 0.0658, 15.6301], [2.8305, -1.6299, 11.1059], [8.4884, 1.6192, 13.4415], [2.8243, 0.0083, 16.037], [8.4899, -1.628, 11.1024], [14.1448, 1.639, 13.3758], [8.4907, 0.0279, 16.042], [5.0008, 3.6979, 17.8583], [9.8938, -4.0844, 11.1126], [11.3071, -1.6148, 11.1363], [4.249, 0.8172, 11.1169], [7.0657, 4.0543, 13.4117], [5.6679, 1.6455, 13.4157], [12.7391, -0.8345, 13.399], [11.3494, 0.0173, 15.7417], [12.703, -2.4649, 15.6383], [9.8671, -2.4317, 15.7205], [7.0731, 0.818, 11.1161], [8.4934, 3.2821, 11.1391], [9.9095, 0.8193, 11.1242], [4.228, -0.8317, 13.432], [11.3206, 1.6368, 13.4327], [9.9241, 4.0628, 13.4333], [8.483, -4.8776, 15.6941], [9.9262, 2.4786, 15.7337], [7.0326, 2.5013, 15.7847], [12.7192, 0.8229, 11.11], [5.6586, -1.6102, 11.131], [7.0804, -4.0832, 11.1085], [9.8854, -0.8282, 13.4494], [8.4814, -3.2591, 13.404], [7.0912, -0.8304, 13.4225], [5.6679, 0.0226, 15.6892], [7.088, -2.4117, 15.7153], [4.2394, -2.4226, 15.741]]}}}, "across [10-1]": {"the hops in one period of r²SCAN's route, each in some orientation and sense": [2, 1], "limiting hop": {"r²SCAN": 2, "PBEsol": 1, "RPBE": 1}, "migration barrier, eV": {"r²SCAN": 0.3, "PBEsol": 0.28, "RPBE": 0.29, "spread": "0.03 eV, or 9% of their mean size"}, "activation energy, with its formation, eV": {"RPBE": 0.48}, "rates": {"r²SCAN unstable mode, i THz": 2.2, "r²SCAN Vineyard prefactor from form 1, in the fixed cell, THz": 9.9, "prefactor in a method with another limiting hop or lowest form, from r²SCAN's vibrations of those, as used, THz": {"PBEsol": 11.0, "RPBE": 11.0}, "log10 of the passages over one such saddle each way, per second, over the number of defects in the lowest form": {"100 °C": {"r²SCAN": 8.9, "PBEsol": 9.3, "RPBE": 9.1, "spread": 0.4}, "300 °C": {"r²SCAN": 10.3, "PBEsol": 10.6, "RPBE": 10.5, "spread": 0.3}, "400 °C": {"r²SCAN": 10.7, "PBEsol": 11.0, "RPBE": 10.9, "spread": 0.3}}}, "log10 of the defect's own diffusion coefficient at 300 °C, in cm²/s": {"r²SCAN": -4.5, "PBEsol": -4.3, "RPBE": -4.5}, "log10 of δD, in cm³/s": {"100 °C": {"RPBE": -16.4, "spread": 0.0}, "300 °C": {"RPBE": -14.1, "spread": 0.0}, "400 °C": {"RPBE": -13.5, "spread": 0.0}}, "limiting saddle, in r²SCAN": {"moving atoms": [{"element": "Li", "off the straight line": 1.43, "neighbours": {"Li": "1 at 2.65", "Al": "1 at 2.67, 1 at 3.14, 1 at 3.25"}, "Bader charge": 0.89}], "structure": {"elements, in order": "Li6Al18Li10Al27", "positions": [[2.8291, 1.6334, 6.5], [0.0, 0.0, 8.81], [8.4873, 1.6334, 6.5], [5.6582, 0.0, 8.81], [5.6582, -3.2668, 6.5], [11.3165, 0.0, 8.81], [7.0728, 4.0835, 6.5], [5.6582, 1.6334, 6.5], [12.731, -0.8167, 6.5], [4.2437, 2.4501, 8.81], [2.8291, 0.0, 8.81], [9.9019, -2.4501, 8.81], [4.2437, -0.8167, 6.5], [11.3165, 1.6334, 6.5], [1.4146, -0.8167, 6.5], [9.9019, 2.4501, 8.81], [8.4873, 0.0, 8.81], [7.0728, 2.4501, 8.81], [9.9019, -0.8167, 6.5], [8.4873, -3.2668, 6.5], [7.0728, -0.8167, 6.5], [7.0728, -2.4501, 8.81], [14.1456, 0.0, 8.81], [4.2437, -2.4501, 8.81], [14.1446, -1.6345, 11.1011], [2.811, 1.6122, 13.3976], [14.1664, 0.0658, 15.6301], [2.8305, -1.6299, 11.1059], [8.4884, 1.6192, 13.4415], [2.8243, 0.0083, 16.037], [8.4899, -1.628, 11.1024], [14.1448, 1.639, 13.3758], [8.4907, 0.0279, 16.042], [5.0008, 3.6979, 17.8583], [9.8938, -4.0844, 11.1126], [11.3071, -1.6148, 11.1363], [4.249, 0.8172, 11.1169], [7.0657, 4.0543, 13.4117], [5.6679, 1.6455, 13.4157], [12.7391, -0.8345, 13.399], [11.3494, 0.0173, 15.7417], [12.703, -2.4649, 15.6383], [9.8671, -2.4317, 15.7205], [7.0731, 0.818, 11.1161], [8.4934, 3.2821, 11.1391], [9.9095, 0.8193, 11.1242], [4.228, -0.8317, 13.432], [11.3206, 1.6368, 13.4327], [9.9241, 4.0628, 13.4333], [8.483, -4.8776, 15.6941], [9.9262, 2.4786, 15.7337], [7.0326, 2.5013, 15.7847], [12.7192, 0.8229, 11.11], [5.6586, -1.6102, 11.131], [7.0804, -4.0832, 11.1085], [9.8854, -0.8282, 13.4494], [8.4814, -3.2591, 13.404], [7.0912, -0.8304, 13.4225], [5.6679, 0.0226, 15.6892], [7.088, -2.4117, 15.7153], [4.2394, -2.4226, 15.741]]}}}}, "for reference, copper's adatom on (111), calculated alike": {"migration barrier, eV": {"r²SCAN": 0.05, "PBEsol": 0.05, "RPBE": 0.05}, "activation energy, with its formation, eV": {"r²SCAN": 0.94, "PBEsol": 0.99, "RPBE": 0.75}}, "doubts": ["Some of these results are doubtful; see the notes after them."], "notes_on_the_results": {"doubts": ["In r²SCAN the Li adatom on (111) forms for under 0.15 eV, so in equilibrium this face wouldn't stay in this form."]}, "run_times": ["r²SCAN relaxation of the crystal, and its stresses in each functional, in the DFT code (4 atoms): 23 s on 16 vCPUs (AMD EPYC).", "r²SCAN relaxation of the clean face in the DFT code (20 atoms): 5 s on 16 vCPUs (AMD EPYC).", "r²SCAN relaxation, 3 runs (60 to 61 atoms): 11 to 43 s each on 16 vCPUs (AMD EPYC, Intel Xeon).", "r²SCAN single point, with a search for lower electronic states, in the DFT code, 5 runs (60 to 61 atoms): 50 to 126 s each on 16 vCPUs (AMD EPYC, Intel Xeon).", "PBEsol single point, with a search for lower electronic states, in the DFT code, 5 runs (60 to 61 atoms): 24 to 53 s each on 16 vCPUs (AMD EPYC, Intel Xeon).", "RPBE single point, with a search for lower electronic states, in the DFT code, 5 runs (60 to 61 atoms): 21 to 114 s each on 16 vCPUs (AMD EPYC, Intel Xeon).", "r²SCAN vibrations in the DFT code (60 atoms): 519 s on 16 vCPUs (Intel Xeon).", "search for forms and paths on a learned potential (61 atoms): 158 s on 16 vCPUs (Intel Xeon).", "r²SCAN single points on proposed structures in the DFT code (61 atoms): 40 s on 16 vCPUs (AMD EPYC).", "r²SCAN climbing-image elastic band in the DFT code, 2 runs (61 atoms): 119 to 359 s each on 16 vCPUs (AMD EPYC, Intel Xeon).", "r²SCAN vibrations, for some of the atoms, in the DFT code, 8 runs (61 atoms): 502 to 1,372 s each on 16 vCPUs (AMD EPYC, Intel Xeon)."]}